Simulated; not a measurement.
{"series": "Loss of Cp from MCp(CO)2(NO) as a radical, in the gas", "what_changes": "the central atom, M", "about": "These values are gathered from the members' own records, and the series may have further members that aren't given here. A pair of members is compared in the methods that have both. The methods disagree on it if two put it in opposite orders, each by more than any stated margin, and it's otherwise too close to tell if one is within that margin. Signs are counted likewise. A percentage is null where the mean size is within the margin. Agreement between methods doesn't show that they're right.", "quantities": [{"quantity": "the reaction's enthalpy at 298 K, in kJ/mol", "methods_and_checks": ["Single points, in Gaussian bases, on PBE0-D3(BJ) structures, with shared vibrational and spin–orbit terms. CCSD(T) is in a triple-zeta basis, with MP2's correction to quadruple zeta. A member may never have been made. The check that follows covers only the members that are marked as within it. On 30 measured transition metals' bond enthalpies (nearly all to F, Cl or methyl, and none of them to Zr or Hf), ωB97M-V is off by a mean of 18 kJ/mol (4.8%), and passes the marks that were set beforehand."], "members": [{"member": "CrCp(CO)2(NO)", "note": "Without the double hybrid the functionals' values of the reaction energy still span 65 kJ/mol, and no CCSD(T) decides between them. In ωB97M-V, Cr(CO)2(NO) is a mixture of spins (⟨S²⟩ is 4.90, against 3.75 for a pure quartet), and its energy isn't corrected for that. Its own record has more doubts.", "ωB97M-V": 404.1, "PBE0-D3(BJ)": 418.1, "r²SCAN-D4": 469.1, "ωB97M(2)": 651.4}, {"member": "MoCp(CO)2(NO)", "note": "The reaction energy by ωB97M(2) lies 37 kJ/mol outside the range of ωB97M-V, PBE0-D3(BJ) and r²SCAN-D4. Either side may be wrong, as where one determinant describes a species badly. CCSD(T) is unsure for Mo(CO)2(NO), whose T1 diagnostic is 0.048. The DFT code warned of Mo(CO)2(NO) in CCSD(T) (reference not lowest), so that method's value is less sure.", "ωB97M-V": 501.9, "PBE0-D3(BJ)": 484.1, "r²SCAN-D4": 471.7, "ωB97M(2)": 539.2, "CCSD(T)": 517.7}, {"member": "WCp(CO)2(NO)", "note": "CCSD(T) is unsure for W(CO)2(NO), whose T1 diagnostic is 0.041.", "ωB97M-V": 568.2, "PBE0-D3(BJ)": 545.5, "r²SCAN-D4": 529.7, "ωB97M(2)": 597.2, "CCSD(T)": 566.9}], "agreement": {"margin": 4.0, "all methods": {"on_each_member's_sign": {"agree": 3, "disagree": 0}, "on_each_pair's_order": {"agree": 1, "disagree": 2}}, "PBE0-D3(BJ) against ωB97M-V": {"on_each_member's_sign": {"agree": 3, "disagree": 0}, "on_each_pair's_order": {"agree": 3, "disagree": 0}, "mean_difference": -8.83, "mean_absolute_difference_as_percent_of_the_mean_size": 3.7, "mean_absolute_difference_in_changes_between_members_as_percent_of_their_mean_size": 22.4}, "r²SCAN-D4 against ωB97M-V": {"on_each_member's_sign": {"agree": 3, "disagree": 0}, "on_each_pair's_order": {"agree": 2, "disagree": 0, "too_close_to_tell": 1}, "mean_difference": -1.23, "mean_absolute_difference_as_percent_of_the_mean_size": 9.1, "mean_absolute_difference_in_changes_between_members_as_percent_of_their_mean_size": 63.1}, "ωB97M(2) against ωB97M-V": {"on_each_member's_sign": {"agree": 3, "disagree": 0}, "on_each_pair's_order": {"agree": 1, "disagree": 2}, "mean_difference": 105.0, "mean_absolute_difference_as_percent_of_the_mean_size": 21.3, "mean_absolute_difference_in_changes_between_members_as_percent_of_their_mean_size": 133.0}, "CCSD(T) against ωB97M-V": {"on_each_member's_sign": {"agree": 2, "disagree": 0}, "on_each_pair's_order": {"agree": 1, "disagree": 0}, "mean_difference": 7.25, "mean_absolute_difference_as_percent_of_the_mean_size": 1.6, "mean_absolute_difference_in_changes_between_members_as_percent_of_their_mean_size": 25.8}}}]}